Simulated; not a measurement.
{"formula": "In5Ga", "space_group": "Cmmm", "property": "optical response and colour of a metal", "method": {"name": "r²SCAN", "program": "dft", "known_error": "In our tests on 21 metals, its reflectance near 633 nm missed the measured one by 4 percentage points in the median, but by 19 to 28 in copper, TiN and AuAl₂, and in an earlier test by 38 in VN."}, "notes": ["The spectrum is that of independent particles, without local fields or spin–orbit coupling. The free electrons' damping isn't calculated, but taken as 0.1 eV. The transitions between bands are smeared by 0.1 eV, and their lifetimes, which would smooth peaks and dips, are left out.", "A reflectance is a flat surface's at normal incidence, and the colour is that of its mirror reflection in daylight. They and ε are means over polarisations. The film is free-standing and has that mean ε, and the sunlight is AM1.5G. The sphere is far smaller than the wavelength, and a value for a range is a mean over photon energy.", "The lowest plasmon is taken as the first energy at which ε₁ rises through zero with an ε₂ under 2, or under 5 if that zero is sharp. The strongest peak of energy loss can lie far higher. Over 8 eV ε₁ often grazes zero, so the plasmon can be many eV wide, and another zero could have counted. Its energy hasn't been tested against measurement."], "structure": {"cell": {"a": 5.193, "b": 12.999, "c": 4.451}, "sites": [["In", "2a", 0, 0, 0], ["In", "4i", 0, 0.343, 0], ["In", "4j", 0, 0.1675, 0.5], ["Ga", "2c", 0.5, 0, 0.5]], "relaxed_in": "r²SCAN", "starting_structure": "a calculated one from the Alexandria database"}, "values": {"unscreened_plasma_energy_of_free_electrons_eV": 9.87, "least_unscreened_plasma_energy_over_polarisations_eV": 9.42, "polarisation_of_plasmon_and_onset": "none, as they are those of the mean ε", "lowest_plasmon_eV": 11.36, "interband_onset_eV": null, "reflectance_percent": {"450 nm": 90, "550 nm": 89, "633 nm": 89, "650 nm": 88}, "permittivity_at_633_nm": {"ε1": -43, "ε2": 20}, "interband_ε2": {"0.5 eV": 77, "0.75 eV": 37, "1 eV": 40, "1.25 eV": 49, "1.5 eV": 30, "2 eV": 17, "3 eV": 4.6, "5 eV": 0.98}, "plasmonic_quality_−ε1/ε2_at_633_nm": 2.2, "colour_CIELAB": {"L*": 96, "a*": 0, "b*": 0, "C*": 0}, "sunlight_absorbed_by_an_opaque_piece_percent": 10, "daylight_through_a_10_nm_film_percent": 13, "width_of_hyperbolic_range_eV": 0.0, "absorption_of_a_small_sphere_in_water_um2_per_um3": {"400 to 700 nm": 3.6, "700 to 1350 nm": 1.1}, "mean_interband_ε2_from_800_to_2500_nm": 43}, "ground_state": {"method": "r²SCAN", "program": "dft", "energy_above_hull_meV_per_atom": 56, "magnetic_order": "none"}, "notes_on_the_results": {"notes": ["The free electrons' plasma energy is 9.87 eV (9.4 along a, 10.0 along b and 10.1 along c). With the transitions between bands, the lowest plasmon lies at 11.36 eV, where the mean ε₁ rises through zero and ε₂, with the free electrons' part, is 0.08.", "Up to 8 eV, the mean ε₂ of the transitions between bands has a local peak of 51 at 1.2 eV. It is already over 1 at 0.3 eV, the lowest energy that is looked at, so no onset is given. A clear window, in which it stays under 1 just above the plasmon, is looked for only where the plasmon lies under 5 eV.", "The absorption of a small sphere of it in water has no strong, clear peak between 0.5 and 5 eV, but rises to 66 μm² per μm³ by 5 eV. The sphere's plasmon needs ε₁ near −3.5 and a small ε₂."]}, "run_times": {"this_property": ["r²SCAN single point with independent-particle optics (6 atoms, 400 k-points, 100-point k-mesh for the optics, 85 bands, k·p interpolation between the k-points): 87 s on 4 vCPUs (AMD EPYC)."]}}